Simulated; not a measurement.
{"kind": "the pinning of a ferroelectric domain wall by a point defect", "material": "Hf₀.₅Zr₀.₅O₂ (ordered, in planes that alternate along c)", "phase": "the polar orthorhombic phase (Pca2₁), with its long axis a, its polar and spacer layers of oxygen stacked along b, and its polar axis c. Its non-polar parent is taken as the cubic fluorite", "condition": "on its own relaxed lattice", "wall": "180° wall on (010), with the tetragonal pattern reversed and the polar layers in register, which is locally Pbca", "domains": "B is A under the operation (a,b,−c) about a cation's site of the cubic fluorite. The tetragonal pattern is the oxygen columns' alternating shift along a.", "route": "As the wall moves, the threefold oxygens pass through the cations' plane, into the next tetrahedron along c. A layer that is half switched shears towards the monoclinic phase, and isn't counted as a form of this wall.", "defect": "Ce in place of Hf, neutral", "site": "at (0, 0, 0) of the non-polar parent's cell", "method": "Plane-wave PAW DFT at 0 K, with no applied field and no zero-point energy, in our DFT code, whose builds are named with the runs below. The main method is r²SCAN+rVV10, on whose forces the structures were relaxed. The periodic cell has 168 sites and two walls, and is 35 Å long. Its vectors are held at the clean cell's, midway through a step. The defect repeats every 7.3 Å along the wall, one to 53 Å², and every energy is for that area. One wall was put at 4 places, 5.0 Å apart. At each, the defect began on its own site, wherever the switching had carried that, and its diffusion wasn't searched. Deep in a domain the defect lies 11.3 Å or more from either wall. Each time DFT relaxed it, the learned potential PET-MAD then relaxed 11 shaken copies, and DFT tried the lowest other forms that it found, and those from the wall's other places, if any. PET-MAD also relaxed up to 10 starts each time with one nearby oxygen moved by about 1 Å. DFT tried up to three low forms from those, and any like forms from the other places, short of a hop, which lowered none of the structures. A wall's stated distance leaves out any slide or lean of under a fifth of a step. At its lowest place, the host's moves and any empty site count from a clean cell whose wall lies only about there, which can shift them by 0.1 Å or more. A climbing elastic band joins each place to the next. It began on the clean wall's path, and on another too where PET-MAD found a lower one from other orders of the moving rows. The values in r²SCAN, PBEsol, LDA and HSE06 are single points on the main method's structures, stretched to each one's own lattice, which tend to agree better than separate relaxations would. Our DFT code's energies are on a shifted 2×2×1 k-mesh, at a cutoff of 540 eV (510 in HSE06). Its search for lower electronic states was on for each of those points, which were closed shells, without spin.", "numerical_checks": "For 55 cases in AlN, GaN and ZnO, a cell of 1.5 or 2 times the area, with longer columns, changed 54 bindings by 0.012 eV on average (7% of their mean size, and 0.15 eV at most, though some under 0.04 eV rose by half or more), and one by 0.22 eV, or 46% (GaN's N vacancy with a charge of +3, which took another form in the wider cell). But the barrier through the defect, less the clean wall's, fell in 46 of the 47 that have one, on average by about 100% of its mean size, and in nine enough to change its sign. For three defects in PbTiO₃, at 2.25 times the area, those two changes were 27% and 87%. For six at HfO₂'s Pbca wall, at twice the area, they were 7% and 104%, and for a charged vacancy the second changed sign. At another of HfO₂'s (010) walls three bindings fell by 8 to 38%, most for a charged vacancy that had held the wall partway through a step. So barriers, and such bindings, hold only for the cell that is named. Other walls of fluorites, and the niobates, hadn't been compared so. In 16 cases VASP's bindings on the same structures differed by 4% on average. Three times as many shaken copies changed none of 15 defects in AlN, HfO₂ and PbTiO₃ by over 1 meV, but shakes can miss a lower form altogether. Only fluorites can have had such starts, and the method says if they did. ", "series": ["The 180° wall on (010), with the tetragonal pattern reversed and the polar layers in register, which is locally Pbca, moving so that the threefold oxygens pass through the cations' plane, into the next tetrahedron along c, in Hf₀.₅Zr₀.₅O₂ (ordered, in planes that alternate along c), on its own relaxed lattice, with a defect at (0, 0, 0) of the non-polar parent's cell, in a supercell of 168 sites, changing the defect", "The 180° wall on (010), with the tetragonal pattern reversed and the polar layers in register, which is locally Pbca, moving so that the threefold oxygens pass through the cations' plane, into the next tetrahedron along c, with Ce in place of a cation, neutral, at (0, 0, 0) of the non-polar parent's cell, in a supercell of 168 sites, changing the crystal"], "lab_check": "No measured wall energy, barrier or binding energy was found for HfO₂ or ZrO₂, so these values are unchecked. Of the first twelve 180° walls calculated in Hf₀.₅Zr₀.₅O₂, the main method's lowest is the one that is locally Pbca, which is the one that has been imaged (PMC8814215). That is a weak test, since earlier calculations agree. A preprint's line scans find more La at two of HfO₂'s walls than in the domains (arXiv:2603.15041), and our mark, set beforehand, was that La paired with a vacancy binds by over 0.05 eV at more than half of the walls. It does so at four of the six that were calculated, one of them by only 0.07 eV, and the other two give no binding, since the vacancy hops. That too is weak, as it tests only a sign, and our rule for telling a hop was settled after those runs.", "frame": "The wall lies in the xy plane, with the domain A above it and B below, and a step moves it upwards, so that B grows. From the non-polar parent, A's cations are shifted against its anions towards +x, and B's towards −x, and at a 90° wall both towards +z as well. A row is a line of atoms along x.", "meanings": "The binding energy is how far the lowest of the wall's places lies below the defect deep in the domain that it prefers. It's about zero or negative for a defect that repels the wall. The highest climb is the largest rise from any place to a later one as the wall passes, where steps beyond those calculated are taken to have the clean barrier.", "binding_energy_eV": {"r²SCAN+rVV10": 0.018, "r²SCAN": 0.017, "PBEsol": 0.014, "LDA": 0.012, "HSE06": 0.015}, "energy_deep_in_B_less_that_deep_in_A_eV": {"r²SCAN+rVV10": 0.0, "r²SCAN": 0.0, "PBEsol": 0.0, "LDA": 0.001, "HSE06": 0.0}, "clean_wall's_barrier_eV": {"r²SCAN+rVV10": 0.743, "r²SCAN": 0.774, "PBEsol": 0.729, "LDA": 0.766, "HSE06": 0.849}, "barrier_of_the_step_through_the_defect_upwards_and_downwards_eV": {"r²SCAN+rVV10": [0.853, 0.796], "r²SCAN": [0.897, 0.845], "PBEsol": [0.837, 0.786], "LDA": [0.862, 0.808], "HSE06": [0.967, 0.922]}, "highest_climb_to_pass_the_defect_upwards_and_downwards_eV": {"r²SCAN+rVV10": [0.853, 0.835], "r²SCAN": [0.897, 0.879], "PBEsol": [0.837, 0.823], "LDA": [0.863, 0.851], "HSE06": [0.967, 0.952]}, "agreement": "Every method puts the defect's binding energy to the wall within 0.02 of zero. The methods agree on the sign of the barrier of the step through the defect, as the mean of its two directions, less the clean wall's, and span 29% of the largest value. The methods agree on the sign of the highest climb to pass the defect, in the harder direction, less the clean wall's barrier, and span 21% of the largest value.", "as_the_wall_passes": {"states": ["defect deep in A", "wall 8.8 Å below the defect", "top of band 1", "wall 3.8 Å below the defect", "top of band 2", "wall 1.2 Å above the defect", "top of band 3", "wall 6.3 Å above the defect", "defect deep in B"], "energies_eV": {"r²SCAN+rVV10": [0.0, -0.004, 0.702, -0.018, 0.835, 0.039, 0.821, 0.008, 0.0], "r²SCAN": [0.0, -0.004, 0.734, -0.017, 0.879, 0.034, 0.848, 0.009, 0.0], "PBEsol": [0.0, -0.003, 0.693, -0.014, 0.823, 0.037, 0.805, 0.009, 0.0], "LDA": [0.0, -0.003, 0.73, -0.012, 0.85, 0.043, 0.851, 0.009, 0.001], "HSE06": [0.0, -0.003, 0.813, -0.015, 0.952, 0.03, 0.919, 0.01, 0.0]}}, "in_r²SCAN+rVV10": {"clean_wall_energy_mJ_per_m2": -31, "single_domain": {"lattice_Å": {"a": 5.251, "b": 5.039, "c": 5.063}, "change_of_polarisation_as_the_wall_passes_by_Berry_phases_µC_per_cm2": 134.4}, "deep_in_A": {"Ce in place of Hf": {"distances_to_the_nearest_counter_ions_Å": [2.13, 2.22, 2.26, 2.26, 2.33, 2.35, 2.35, 3.05], "Bader_charge": 2.41}, "furthest_move_of_a_host_atom": "O, by 0.18 Å"}, "deep_in_B": {"Ce in place of Hf": {"distances_to_the_nearest_counter_ions_Å": [2.13, 2.22, 2.26, 2.26, 2.33, 2.35, 2.35, 3.04], "Bader_charge": 2.41}, "furthest_move_of_a_host_atom": "O, by 0.18 Å"}, "at_the_lowest_of_the_wall's_places": {"Ce in place of Hf": {"distances_to_the_nearest_counter_ions_Å": [2.14, 2.22, 2.25, 2.27, 2.33, 2.35, 2.35, 3.11], "Bader_charge": 2.41}, "furthest_move_of_a_host_atom": "O, by 0.18 Å"}}, "from_the_last_filled_level_to_the_first_empty_one_on_the_k-mesh_deep_in_A_deep_in_B_and_at_the_lowest_place_eV": {"r²SCAN+rVV10": [2.52, 2.52, 2.48], "HSE06": [4.12, 4.12, 4.08], "with_the_walls_and_no_defect": {"r²SCAN+rVV10": 4.6, "HSE06": 5.72}}, "structure_in_r²SCAN+rVV10": {"about": "The atoms within 3.9 Å of the defect at the lowest of the wall's places, in Å from it.", "atoms": ["Ce 0.000 0.000 0.000", "O 0.789 -0.815 -1.812", "O -1.287 -1.407 1.135", "O 0.753 1.887 -0.960", "O -1.997 0.590 -0.911", "O 1.323 1.182 1.511", "O 1.315 -1.574 1.140", "O -1.276 1.310 1.478", "O -1.735 -2.005 -1.623", "O 3.209 0.546 -0.898", "Zr -2.524 2.364 0.071", "Zr 2.578 2.342 0.088", "Zr -2.534 -0.276 2.455", "O 0.631 -3.371 -0.892", "Zr 2.566 -0.283 2.444", "Hf 0.019 -2.603 2.460", "O 0.706 -0.828 3.436", "Hf 0.033 2.683 2.418", "Zr -2.486 -0.300 -2.671", "Hf 0.076 -2.577 -2.683", "Zr 2.646 -0.302 -2.668", "Hf 0.068 2.700 -2.675", "Zr -2.485 -2.909 0.088", "Zr 2.538 -2.887 0.071"]}, "run_times": ["r²SCAN+rVV10 relaxation of the unit cell in our DFT code, with starts or steps proposed by the learned potential PET-MAD, and its Berry phases (12 atoms): 55 s on 8 vCPUs (AMD EPYC).", "r²SCAN+rVV10 relaxations and elastic bands of a clean wall in our DFT code, with starts or steps proposed by the learned potential PET-MAD (84 atoms): 2,424 s on 8 vCPUs (AMD EPYC).", "r²SCAN+rVV10 single points in our DFT code, with a search for lower electronic states (84 atoms): 437 s on 8 vCPUs (AMD EPYC).", "r²SCAN+rVV10 relaxations and elastic bands of the clean wall in the defect's cell, in our DFT code, with starts or steps proposed by the learned potential PET-MAD (168 atoms): 2,375 s on 16 vCPUs (AMD EPYC).", "r²SCAN+rVV10 relaxations of the defect with the wall at one place, in our DFT code, with starts or steps proposed by the learned potential PET-MAD, 6 runs (168 atoms): 142 to 603 s each on 16 vCPUs (AMD EPYC, Intel Xeon).", "r²SCAN+rVV10 relaxations in our DFT code, where the defect's forms at the wall's places differed, from each other's: 6 s on 16 vCPUs (AMD EPYC).", "a search by the learned potential PET-MAD for forms of the defect with one anion moved far, and r²SCAN+rVV10 relaxations in our DFT code of any low ones, 6 runs: 60 to 155 s each on 16 vCPUs (AMD EPYC, AMD EPYC 9755, Intel Xeon 6975P-C).", "r²SCAN+rVV10 elastic bands of one step of the wall, in our DFT code, with starts or steps proposed by the learned potential PET-MAD, 3 runs (168 atoms): 1,516 to 2,070 s each on 16 vCPUs (AMD EPYC, Intel Xeon).", "r²SCAN+rVV10 single points in our DFT code, with a search for lower electronic states, 2 runs (168 atoms): 890 to 2,441 s each on 16 vCPUs (AMD EPYC, Intel Xeon).", "r²SCAN relaxation of the unit cell in our DFT code, with starts or steps proposed by the learned potential PET-MAD, and its Berry phases (12 atoms): 61 s on 8 vCPUs (AMD EPYC).", "r²SCAN single points in our DFT code, with a search for lower electronic states, 2 runs (168 atoms): 510 to 2,268 s each on 16 vCPUs (AMD EPYC, Intel Xeon).", "PBEsol relaxation of the unit cell in our DFT code, with starts or steps proposed by the learned potential PET-MAD, and its Berry phases (12 atoms): 62 s on 8 vCPUs (AMD EPYC).", "PBEsol single points in our DFT code, with a search for lower electronic states, 2 runs (168 atoms): 117 to 1,077 s each on 16 vCPUs (AMD EPYC, Intel Xeon).", "LDA relaxation of the unit cell in our DFT code, with starts or steps proposed by the learned potential PET-MAD, and its Berry phases (12 atoms): 55 s on 8 vCPUs (AMD EPYC).", "LDA single points in our DFT code, with a search for lower electronic states, 2 runs (168 atoms): 130 to 1,456 s each on 16 vCPUs (AMD EPYC, Intel Xeon).", "HSE06 relaxation of the unit cell in our DFT code, with starts or steps proposed by the learned potential PET-MAD (12 atoms): 60 s on 8 vCPUs (AMD EPYC).", "HSE06 single points in our DFT code, with a search for lower electronic states (168 atoms): 93 s on one H200.", "HSE06 single points in our DFT code, with a search for lower electronic states (168 atoms): 12,197 s on 16 vCPUs (AMD EPYC)."]}